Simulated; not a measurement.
{"subject": "A step of wet etching: the Si–Ge bond of Si(GeH₃)₃–GeH₃, attacked in water by ClO⁻, as an oxidant, with 3 further water molecules", "context": "The cluster is a free molecule that stands for one site of SiGe, with no lattice to hold it. The etchant is met in alkaline hypochlorite. Clusters and etchants are crossed systematically, so this needn't be a workable etch, and one step's rate isn't a film's etch rate.", "cluster_smiles": "[GeH3][Si:1]([GeH3])([GeH3])[GeH3:2]", "etchant_smiles": "[O-:3][Cl:4]", "numbered_atoms": "1 is the centre, 2 leaves it, and 3 or an atom like it attacks, and parts from 4. Protons on N, O, S and halogens are free to move, so the names are of the starting forms.", "total_charge": -1, "method": {"search": "A learned potential (OrbMol-v2), with a correction for the solvent that we fitted to DFT, searched at random for the complexes, intermediates and saddles, with protons passing directly or by way of the other molecules. It kept only paths on which the named etchant breaks the named bond, though a water may bind the centre too, and which leave the cluster's other bonds whole. So an attack by another of the molecules, on another bond or on a capping group may be faster. Most of that search ran on a quicker network that we taught to copy the potential, which then refined the lowest. All structures are closed shells, so no path by way of radicals, or of the solid's own electrons and holes, was searched.", "structures_and_vibrations": "B3LYP-D4 in PySCF, in a C-PCM continuum of water with SMD's radii (but at least 2 Å for metals), then converged the lowest candidates, followed each saddle downhill to both its ends by relaxations in short steps, and gave the vibrations, by differences of its forces. Its basis is def2-SVP on H to F, and def2-TZVP on heavier atoms without the main groups' f functions, with diffuse functions on N, chalcogens and halogens. Every structure, vibration and energy here is from DFT or beyond. ", "energies": "Final energies are single points by PySCF, in the def2-TZVPD basis with density fitting, in SMD's continuum of water at 25 °C, with SMD18's radii for Br and I and at least 2 Å for each metal. Elements past Kr have def2's scalar-relativistic core potentials, and there is no other relativity, no spin–orbit coupling and no counterpoise correction. The second continuum is C-PCM, with 1.2 times the van der Waals radii (1.32 Å for H, and at least 2.4 Å for metals) and no surface tensions. The values in a vacuum are on the same structures. There most ions with two or more negative charges don't bind their last electrons, which only the basis holds in. CCSD(T) is a composite estimate of its basis limit in a vacuum, with ωB97M-V's solvation energy added: Hartree–Fock in quadruple zeta, MP2's correlation extrapolated from triple and quadruple zeta (both by PySCF), and Psi4's DLPNO-CCSD(T) less its local MP2 in triple zeta, with its normal cut-offs, but for a tight one on pairs and looser ones on triples. The bases are jun-cc-pV(n+d)Z for H, B to F and Al to Cl, cc-pwCVnZ for the d block, and aug-cc-pwCVnZ less its highest diffuse shell for the heavier p block, with core potentials from Cu on. The d block's outer cores and the heavier p block's d shells are correlated, and other cores are frozen. On 14 small reactions of ours, the local approximation was 0.014 eV (0.6% of their mean size) from canonical CCSD(T) on average, and at most 0.04 eV (3%), and bound every complex a little too weakly.", "charges_and_bond_orders": "Charges, Wiberg's bond orders (both in intrinsic atomic orbitals) and frontier levels are ωB97M-V's in SMD. Atoms are numbered by their lines in that point's own structure, and angles are in degrees.", "free_energies": "A free energy adds to each method's energy the zero-point and thermal terms of a rigid rotor and harmonic oscillator, with Grimme's free-rotor entropy for soft modes, at 1 mol/L. Each state is the lowest arrangement that was found for it, with no symmetry number or entropy of conformers, so values are for one bond. Changes of conformer and of hydrogen bonds, the moves of protons away from an intermediate's centre or within the reactants' and products' complexes, and a metal's uptake of water are all taken to be fast.", "barriers_and_rates": "The barrier is the largest rise in free energy along the path, from the separate reactants, their complex, or any intermediate that is reached before that rise's top. B3LYP-D4, with estimated thermal terms, judges which minima off the path are so reached. But where such a minimum seemed deep enough to raise the barrier, and its way in lay within about 30 kJ/mol of that top, ωB97M-V at 25 °C settles it for all methods. Every method's barrier is along the path that is lowest by ωB97M-V, which needn't be its own lowest. Rates are Eyring's, with no tunnelling or recrossing. The continuum is that of pure water at 25 °C at every temperature, which is a rough stand-in for a hot or concentrated bath, and its own entropy is counted in the energy. Bringing molecules together costs a gas's entropy here, so a barrier from the separate reactants probably grows too fast with temperature, by roughly 15 kJ/mol in 100 K, and these rates give no reliable activation energy."}, "known_errors": "These calculations missed their check against measurements, in every method. On 31 measured rates of molecules in water, ωB97M-V's barriers are 13 kJ/mol (17%) off on average, which is over a hundredfold in rate. It orders 49 of 53 clearly different pairs of molecules' rates rightly, but its differences are about as far off as the measured ones are large. Against 19 etch rates of Si, Ge and their compounds, each taken as one site's barrier, it's 27 kJ/mol (30%) off, and orders only 16 of 21 clear pairs rightly, so it doesn't predict selectivities. Its 22 activation energies are 30 kJ/mol (51%) too low on average. No molecule tested an oxidation, fluoride's attack on Si, or any bond of Si or Ge but Si–O, and nothing tested HfO₂, ZrO₂, a low-k film or any III–V compound but AlN. For bonds of Ge, ωB97M-V rightly makes SiGe slower than Si in TMAH, but with a barrier 40 kJ/mol (46%) too high. That of Ge in H₂O₂ is 57 (83%) too high, which wrongly makes it slower than Si there, though it really etches far faster. The products' complex is the lowest oxidised form that was found, which may lie further steps beyond the last saddle. The search sought only the transfer of the oxidant's O, and not of its Cl, which may be much faster. In our own tests, three new searches in place of the one, with an earlier and less thorough way of following them up, moved 102 barriers by 4 kJ/mol (6%) on average, 13 of them by over 10, and by at most 26. Converging and vibrating the structures again in a triple-zeta basis on every atom moved 21 smaller cases' barriers by 1.2 kJ/mol (1.4%) on average, and by at most 4. The forces leave out the grid's response. Adding it, on a finer grid, moved 34 structures' free energies by 0.3 kJ/mol on average (0.4% of a typical barrier), and by at most 3.", "separate_reactants": {"about": "The zero of every level is the cluster alone at 1 mol/L, and the etchant together with its waters at 1 mol/L, each in the continuum.", "cluster": {"centre": "Si2", "centre's_charge": -0.01, "centre's_neighbours": [{"atoms": "Si2–Ge5", "group": "GeH₃, which leaves", "length_ang": 2.39, "bond_order": 0.99, "charge": 0.26}, {"atoms": "Si2–Ge1", "group": "GeH₃", "length_ang": 2.391, "bond_order": 0.99, "charge": 0.26, "angle_from_the_leaving_atom": 110}, {"atoms": "Si2–Ge3", "group": "GeH₃", "length_ang": 2.39, "bond_order": 0.99, "charge": 0.26, "angle_from_the_leaving_atom": 110}, {"atoms": "Si2–Ge4", "group": "GeH₃", "length_ang": 2.39, "bond_order": 0.99, "charge": 0.26, "angle_from_the_leaving_atom": 109}], "highest_filled_eV": -9.429, "lowest_empty_eV": 1.187}, "etchant_with_its_waters": {"molecules": "OCl⁻ + 3 H₂O", "highest_filled_eV": -9.177, "imaginary_modes_counted_as_real_per_cm": ["35i"]}}, "mechanism": "oxidation in one step", "lowest_path_found": [{"point": "the reactants' complex", "molecules": "Ge₄SiH₁₂ + OCl⁻ + 3 H₂O", "free_energy_at_25_C_kJ_per_mol": {"ωB97M-V": 26.1, "PBE0-D3(BJ)": 26.2, "r²SCAN-D4": 26.5, "LC-ωPBE-D3(BJ)": 26.8, "ωB97M-V in C-PCM": 39.9}, "energy_without_thermal_terms_by_ωB97M-V_kJ_per_mol": -28.1, "centre": "Si2", "centre's_charge": -0.02, "centre's_neighbours": [{"atoms": "Si2–Ge5", "group": "GeH₃, which leaves", "length_ang": 2.391, "bond_order": 0.99, "charge": 0.26}, {"atoms": "Si2–Ge1", "group": "GeH₃", "length_ang": 2.391, "bond_order": 0.99, "charge": 0.25, "angle_from_the_leaving_atom": 108}, {"atoms": "Si2–Ge3", "group": "GeH₃", "length_ang": 2.391, "bond_order": 0.99, "charge": 0.26, "angle_from_the_leaving_atom": 109}, {"atoms": "Si2–Ge4", "group": "GeH₃", "length_ang": 2.39, "bond_order": 0.99, "charge": 0.25, "angle_from_the_leaving_atom": 109}], "imaginary_modes_counted_as_real_per_cm": ["6i"]}, {"point": "saddle 1", "what": "Between the two ends of its descents, Si2–O6 forms, Ge5–O6 forms, Si2–Ge5 breaks and O6–Cl7 breaks.", "unstable_mode_per_cm": "316i", "that_mode_mostly_changes": ["O6–Cl7", "Ge5–O6", "Si2–O6"], "free_energy_at_25_C_kJ_per_mol": {"ωB97M-V": 74.8, "PBE0-D3(BJ)": 68.2, "r²SCAN-D4": 42.5, "LC-ωPBE-D3(BJ)": 102.1, "ωB97M-V in C-PCM": 67.2}, "energy_without_thermal_terms_by_ωB97M-V_kJ_per_mol": 8.5, "centre": "Si2", "centre's_charge": 0.36, "centre's_neighbours": [{"atoms": "Si2–Ge5", "group": "GeH₃, which leaves", "length_ang": 2.473, "bond_order": 0.79, "charge": 0.21}, {"atoms": "Si2–Ge1", "group": "GeH₃", "length_ang": 2.4, "bond_order": 0.94, "charge": 0.19, "angle_from_the_leaving_atom": 121}, {"atoms": "Si2–Ge3", "group": "GeH₃", "length_ang": 2.533, "bond_order": 0.75, "charge": 0.05, "angle_from_the_leaving_atom": 86}, {"atoms": "Si2–Ge4", "group": "GeH₃", "length_ang": 2.409, "bond_order": 0.93, "charge": 0.19, "angle_from_the_leaving_atom": 122}, {"atoms": "Si2–O6", "group": "O(Cl)", "length_ang": 1.828, "bond_order": 0.42, "charge": -0.68, "hydrogen_bonds_accepted": 2, "angle_from_the_leaving_atom": 77}], "other_changing_bonds": [{"atoms": "Ge5–O6", "length_ang": 2.726, "bond_order": 0.1}, {"atoms": "O6–Cl7", "length_ang": 1.876, "bond_order": 0.82}]}, {"point": "the products' complex", "molecules": "Ge₄SiH₁₂O + Cl⁻ + 3 H₂O", "free_energy_at_25_C_kJ_per_mol": {"ωB97M-V": -355.0, "PBE0-D3(BJ)": -333.0, "r²SCAN-D4": -341.5, "LC-ωPBE-D3(BJ)": -347.2, "ωB97M-V in C-PCM": -353.4}, "energy_without_thermal_terms_by_ωB97M-V_kJ_per_mol": -424.8, "centre": "Si2", "centre's_charge": 0.59, "centre's_neighbours": [{"atoms": "Si2–Ge5", "group": "GeH₃(O), which leaves", "length_ang": 3.183, "bond_order": 0, "charge": 0.81}, {"atoms": "Si2–Ge1", "group": "GeH₃", "length_ang": 2.399, "bond_order": 0.95, "charge": 0.2}, {"atoms": "Si2–Ge3", "group": "GeH₃", "length_ang": 2.399, "bond_order": 0.95, "charge": 0.2}, {"atoms": "Si2–Ge4", "group": "GeH₃", "length_ang": 2.396, "bond_order": 0.96, "charge": 0.22}, {"atoms": "Si2–O6", "group": "O(Ge)", "length_ang": 1.674, "bond_order": 0.74, "charge": -0.93, "hydrogen_bonds_accepted": 2}], "imaginary_modes_counted_as_real_per_cm": ["10i"]}], "barrier": {"at_25_C_kJ_per_mol": {"ωB97M-V": 74.8, "PBE0-D3(BJ)": 68.2, "r²SCAN-D4": 42.5, "LC-ωPBE-D3(BJ)": 102.1, "ωB97M-V in C-PCM": 67.2}, "range_over_the_methods_kJ_per_mol": 59.6, "that_range_as_percent_of_ωB97M-V's_barrier": 80, "by_ωB97M-V_it_runs": "from the separate reactants to saddle 1", "its_parts_by_ωB97M-V_kJ_per_mol": {"energy_in_a_vacuum": -66.2, "the_continuum": 74.7, "zero_point_energy": 6.4, "thermal_enthalpy": -0.8, "minus_T_times_entropy": 60.7}, "the_same_rise_by_the_structures'_B3LYP-D4_kJ_per_mol": 68.5}, "rates": [{"celsius": 25, "barrier_by_ωB97M-V_kJ_per_mol": 74.8, "log10_of_the_rate_per_second_with_1_mol_per_L_of_etchant": {"ωB97M-V": -0.3, "PBE0-D3(BJ)": 0.8, "r²SCAN-D4": 5.4, "LC-ωPBE-D3(BJ)": -5.1, "ωB97M-V in C-PCM": 1.0}, "log10_of_the_dilute_rate_constant_from_the_separate_reactants_by_ωB97M-V_L_per_mol_s": -0.3}, {"celsius": 80, "barrier_by_ωB97M-V_kJ_per_mol": 85.3, "log10_of_the_rate_per_second_with_1_mol_per_L_of_etchant": {"ωB97M-V": 0.2, "PBE0-D3(BJ)": 1.2, "r²SCAN-D4": 5.0, "LC-ωPBE-D3(BJ)": -3.8, "ωB97M-V in C-PCM": 1.4}}], "net_reaction": {"about": "That bond's reaction with the neutral reagent, between separate molecules in the continuum with no explicit water, each at 1 mol/L but for water, which is pure. The path's own products may differ from these, as by taking up water. Against eight measured equilibria, ωB97M-V's net reactions are 28 kJ/mol (109%) too favourable for the four in which HF replaces a borate's OH, and 6 (47%) off on average for the rest.", "smiles": "OCl + [GeH3][Si]([GeH3])([GeH3])[GeH3] >> Cl + [GeH3][O][Si]([GeH3])([GeH3])[GeH3]", "free_energy_at_25_C_kJ_per_mol": {"ωB97M-V": -314.3, "PBE0-D3(BJ)": -294.0, "r²SCAN-D4": -307.5, "LC-ωPBE-D3(BJ)": -311.3, "CCSD(T)": -314.6, "ωB97M-V in C-PCM": -314.7}, "energy_without_thermal_terms_by_ωB97M-V_kJ_per_mol": -315.9}, "other_saddles_or_held_points": {"about": "These are the structures' own B3LYP-D4 energies, with no thermal terms, above the reactants' complex. None is on the paths above.", "list": [{"between": ["the reactants' complex", "an adduct"], "is_a_saddle": true, "energy_kJ_per_mol": 20.0, "changing_bonds_ang": ["Si–O 2.17"]}]}, "starts_in_the_search": 8122, "series": ["Si–GeH₃, with H or GeH₃ on the centre, in which what changes is the number of GeH₃ groups on the centre", "Si–GeH₃, with OH or GeH₃ on the centre, in which what changes is the number of GeH₃ groups on the centre", "Si–GeH₃, with F or GeH₃ on the centre, in which what changes is the number of GeH₃ groups on the centre", "Si–GeH₃, with GeH₃ or OSiH₃ on the centre, in which what changes is the number of OSiH₃ groups on the centre", "Si(GeH₃)₃–GeH₃ with each etchant"], "structures_ang": {"the separate cluster": ["Ge 1.841 -1.456 0.457", "Si -0.002 -0.003 0.002", "Ge -2.052 -1.191 0.312", "Ge 0.139 0.776 -2.253", "Ge 0.071 1.870 1.486", "H 1.792 -1.970 1.913", "H 1.818 -2.680 -0.484", "H 3.182 -0.719 0.255", "H -2.167 -1.719 1.758", "H -2.137 -2.396 -0.649", "H -3.263 -0.273 0.038", "H 0.094 -0.407 -3.244", "H -1.035 1.722 -2.582", "H 1.457 1.546 -2.484", "H 1.375 2.672 1.290", "H -1.120 2.818 1.228", "H 0.008 1.409 2.958"], "the reactants' complex": ["Ge 0.364 -1.829 -1.465", "Si 0.513 0.557 -1.501", "Ge -1.460 1.457 -2.507", "Ge 0.769 1.516 0.673", "Ge 2.397 1.172 -2.841", "O -1.062 -1.527 2.446", "Cl -1.711 -2.954 3.109", "O -2.997 -0.548 0.889", "O 1.549 -2.018 2.194", "O -0.822 0.316 4.353", "H -0.759 -2.330 -0.538", "H 1.697 -2.458 -1.010", "H 0.067 -2.334 -2.895", "H -1.670 0.877 -3.922", "H -2.716 1.130 -1.669", "H -1.361 2.993 -2.628", "H 1.002 3.038 0.542", "H -0.485 1.298 1.540", "H 1.986 0.919 1.413", "H 2.517 2.707 -2.948", "H 3.707 0.630 -2.229", "H 2.265 0.601 -4.269", "H -2.244 -0.901 1.444", "H -2.575 -0.013 0.202", "H 0.573 -1.816 2.266", "H 1.938 -1.202 1.846", "H -0.925 -0.388 3.649", "H -0.559 1.104 3.856"], "saddle 1": ["Ge -0.843 2.217 1.634", "Si 0.581 0.641 0.516", "Ge 2.054 0.445 2.567", "Ge 2.403 1.554 -0.769", "Ge 0.210 -1.794 0.741", "O -0.517 0.262 -0.896", "Cl -0.982 1.628 -2.095", "O -3.153 -0.512 -0.468", "O -2.826 -2.046 -2.847", "O -0.014 -1.581 -2.925", "H -1.979 2.833 0.785", "H -1.520 1.534 2.849", "H -0.016 3.393 2.210", "H 3.098 -0.711 2.514", "H 2.911 1.730 2.794", "H 1.300 0.230 3.914", "H 2.302 1.327 -2.296", "H 2.545 3.080 -0.548", "H 3.751 0.934 -0.320", "H -0.915 -2.517 -0.031", "H -0.022 -2.063 2.248", "H 1.546 -2.469 0.349", "H -2.212 -0.228 -0.531", "H -3.172 -1.115 0.290", "H -1.853 -1.950 -2.938", "H -3.029 -1.550 -2.025", "H 0.447 -2.338 -2.535", "H -0.095 -0.935 -2.186"], "the products' complex": ["Ge -0.316 2.806 1.819", "Si -0.532 0.895 0.384", "Ge -1.808 1.546 -1.540", "Ge -1.623 -0.865 1.590", "Ge 2.382 1.264 -0.841", "O 0.978 0.344 -0.081", "Cl 1.815 -4.248 0.586", "O 0.824 -2.125 -1.482", "O -1.809 -2.510 -2.187", "O 2.108 -1.395 1.906", "H 0.603 2.501 3.023", "H 0.268 4.022 1.068", "H -1.704 3.205 2.363", "H -1.812 0.455 -2.633", "H -1.246 2.837 -2.174", "H -3.271 1.820 -1.129", "H -1.105 -0.943 3.041", "H -1.410 -2.238 0.925", "H -3.138 -0.576 1.641", "H 2.843 2.273 0.219", "H 1.816 1.937 -2.098", "H 3.407 0.167 -1.135", "H 0.888 -1.281 -0.990", "H 1.127 -2.812 -0.840", "H -0.868 -2.368 -1.918", "H -2.171 -1.614 -2.258", "H 2.023 -2.295 1.517", "H 1.732 -0.803 1.225"]}, "run_times": ["search by a learned potential (OrbMol-v2) plus a model of solvation (28 atoms): 793 s on 32 vCPUs (AMD EPYC).", "convergence of saddles, with the descents to their ends, by B3LYP-D4 in C-PCM water, in PySCF, 3 runs (28 atoms): 1,039 to 2,401 s each on 16 vCPUs (AMD EPYC).", "relaxation of the lowest candidates by B3LYP-D4 in C-PCM water, in PySCF, 2 runs (28 atoms): 833 to 942 s each on 16 vCPUs (AMD EPYC, Intel Xeon).", "vibrations by B3LYP-D4 in C-PCM water, in PySCF, 3 runs (28 atoms): 1,052 to 1,276 s each on 32 vCPUs (AMD EPYC, Intel Xeon).", "search by a learned potential (OrbMol-v2) plus a model of solvation, 3 runs (11 to 18 atoms): 27 to 164 s each on 16 vCPUs (AMD EPYC, Intel Xeon).", "relaxation of the lowest candidates by B3LYP-D4 in C-PCM water, in PySCF, 2 runs (17 to 18 atoms): 55 to 540 s each on 8 vCPUs (AMD EPYC, Intel Xeon).", "vibrations by B3LYP-D4 in C-PCM water, in PySCF, 2 runs (17 to 18 atoms): 313 to 345 s each on 16 vCPUs (AMD EPYC, Intel Xeon).", "relaxation of the lowest candidates by B3LYP-D4 in C-PCM water, in PySCF, 3 runs (2 to 11 atoms): 16 to 142 s each on 4 vCPUs (AMD EPYC, Intel Xeon).", "vibrations by B3LYP-D4 in C-PCM water, in PySCF, 3 runs (2 to 11 atoms): 7 to 135 s each on 4 vCPUs (AMD EPYC).", "search by a learned potential (OrbMol-v2) plus a model of solvation, 2 runs (2 to 3 atoms): 9 to 51 s each on 4 vCPUs (AMD EPYC).", "def2-TZVPD single points in PySCF, in four functionals in SMD water, and in ωB97M-V also in C-PCM and a vacuum, 3 runs (28 atoms): 701 to 1,093 s each on 8 vCPUs (AMD EPYC, Intel Xeon).", "def2-TZVPD single points in PySCF, in four functionals in SMD water, and in ωB97M-V also in C-PCM and a vacuum, 5 runs (2 to 18 atoms): 9 to 467 s each on 4 vCPUs (AMD EPYC)."]}